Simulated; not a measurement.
{"formula": "AgSn5", "space_group": "Cmmm", "property": "electric field gradients and quadrupole couplings", "method": {"name": "r²SCAN", "program": "dft", "known_error": "In our tests on 74 crystals, 83 quadrupole couplings of various elements lay typically 10% from the measured ones, and within 25% four times in five, though small ones can be far off."}, "notes": ["The gradients are for atoms at rest. Vzz is the tensor's principal value of largest size. A site's number counts its element's sites in the structure's order.", "Spin–orbit coupling is left out, which can move the gradients at and beside Sn. In our tests it moved some heavy elements' by next to nothing, and Bi's in Bi₂Se₃ by over half.", "The remaining notes are on the crystal's structure and ground state.", "r²SCAN puts grey tin, the reference for Sn, about 0.1 eV per atom too far below white tin, the metal (against the real difference in Mehl et al., arXiv:2010.07168). So a metal's formation energy can be about 0.1 eV too high for each Sn atom, as our fit to measured intermetallics also finds, with a wide scatter. That changes its energy above the hull only where elemental Sn is a competing phase."], "caution": "Some of these results are doubtful; see the notes after them.", "values": {"sites": {"Ag": {"Vzz_1e21_V_per_m2": -1.35, "asymmetry": 0.19, "Vzz_axis": "along c"}, "Sn1": {"Vzz_1e21_V_per_m2": -2.95, "asymmetry": 0.74}, "Sn2": {"Vzz_1e21_V_per_m2": 8.64, "asymmetry": 0.06}, "Sn3": {"Vzz_1e21_V_per_m2": 4.77, "asymmetry": 0.23}}}, "structure": {"cell": {"a": 4.526, "b": 15.999, "c": 4.292}, "sites": [["Ag", "2a", 0, 0, 0], ["Sn", "2c", 0.5, 0, 0.5], ["Sn", "4i", 0, 0.3272, 0], ["Sn", "4j", 0, 0.144, 0.5]], "relaxed_in": "r²SCAN", "starting_structure": "a calculated one from the Alexandria database"}, "ground_state": {"method": "r²SCAN", "program": "dft", "energy_above_hull_meV_per_atom": 239, "magnetic_order": "none"}, "notes_on_the_results": {"notes": ["At Ag, a coarser mesh of k-points changes the gradient by 6%.", "By Löwdin's projections, Ag's d orbitals hold 9.83 electrons, and dxy + dx²−y² − (dxz + dyz)/2 − dz² is +0.01, with z along the axis of Vzz. These counts move charge from anions to cations, so they compare only between sites with like neighbours, and to about 0.03 electron. A positive imbalance makes Vzz more positive, but uneven p orbitals, which aren't counted, often outweigh it.", "At Sn1, Sn2 and Sn3, a coarser mesh of k-points may change the gradient by up to a quarter, or by 0.04 × 10²¹ V/m² where it is small."]}, "run_times": {"this_property": ["r²SCAN single point with electric field gradients (6 atoms, 2,688 k-points): 14 s on 16 vCPUs (AMD EPYC).", "r²SCAN single point with electric field gradients (6 atoms, 1,188 k-points): 34 s on 4 vCPUs (Intel Xeon).", "r²SCAN single point (6 atoms, 576 k-points): 13 s on 4 vCPUs (AMD EPYC).", "Together these used 6.9 vCPU-minutes."]}}